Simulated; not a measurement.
{"material": "amorphous Si₇₄B₂₆ oxide", "family": "silicate glasses and oxynitrides", "design": {"base": "Si", "second": "B", "second_percent": 26, "third": null, "third_percent": 0, "fourth": null, "fourth_percent": 0, "nitrogen": 0}, "nominal_atomic_percent": {"B": 9.06, "O": 65.16, "Si": 25.78}, "method": "One cell of this glass, which learned potentials quenched from the melt and DFT then relaxed. One cell's values scatter about the glass's. Springs kept the hot anions from pairing. So fast a quench leaves more disorder than a real glass has, and the composition may really crystallise or unmix. VASP then calculated the cells in r²SCAN+rVV10 at one k-point, without spin. A cell counts as relaxed if no force is over 0.15 eV/Å. A learned potential proposes how the ions follow a strain or a field, and directions in which it slides are pinned. That can leave one cell's modulus a fifth too high. The moduli are Voigt's averages, an upper bound. Neighbours are counted within 1.32 times the cation's usual distance to its three nearest anions, and their means are over the cations. The mean bond length averages each kind of bond's median. The formation energy is from the elements' crystals and molecules, whose runs had their own cutoff and k-meshes, with no correction. The electrons' responses are plain r²SCAN's. The spectrum is of independent electrons on a finer mesh, with the empty bands raised by HSE06's shift. Tauc's line is fitted where α is 30,000 to 200,000 per cm, and no gap is given where it ends well below the cells' lowest transitions. The index is at 633 nm, from ε∞ in a finite field, with that spectrum's dispersion.", "check_against_measurements": {"summary": "Against measurements on dense films and bulk glasses of oxides and oxynitrides, this method's mean error, and its root-mean-square error in a change, were: density 1% low and 5% (45 cases); Young's modulus 18% low and 21% (29 cases); index 1% high and 3% (34 cases); dielectric constant κ 3% low and 37% (76 cases); Tauc gap 13% low and 23% (31 cases, and 1 with no value). Over amorphous materials of all sorts, they were 1% high and 2% for 50 bond lengths, and 1% high and 13% for 53 coordination numbers. No formation energy or thermal conductivity was compared.", "properties": {"density": {"bar": "met", "least_change_taken_as_resolved": "12%"}, "Young's modulus": {"bar": "missed, with an error in a change of 21% (23% among films), against a bar of 11% and 64% for predicting no change", "least_change_taken_as_resolved": "26%"}, "refractive index": {"bar": "missed, with an error in a change of 4.1% among films, against a bar of 3.5% and 19% for predicting no change", "least_change_taken_as_resolved": "7%"}, "dielectric constant κ": {"bar": "missed, with an error in a change of 37% (45% among films), against a bar of 15% and 90% for predicting no change", "least_change_taken_as_resolved": "57%"}, "Tauc gap": {"bar": "missed, with an error in a change of 23%, against a bar of 9% and 39% for predicting no change", "least_change_taken_as_resolved": "26%"}, "mean bond length": {"bar": "missed, with an error in a change of 2.7% among films, against a bar of 2% and 22% for predicting no change", "least_change_taken_as_resolved": "4%"}, "mean coordination number": {"bar": "missed, with an error in a change of 13% (15% among films), against a bar of 10% and 69% for predicting no change", "least_change_taken_as_resolved": "17%"}}}, "atoms_in_the_cell": {"B": 8, "O": 64, "Si": 26}, "density_g_per_cm3": 1.994, "youngs_modulus_gpa": 38.598, "mean_coordination": 3.735, "mean_bond_length_angstrom": 1.575, "formation_energy_ev_per_atom": -2.838, "static_dielectric_constant": 3.384, "refractive_index": 1.43, "tauc_gap_ev": 8.252, "bulk_modulus_gpa": 22.243, "shear_modulus_gpa": 15.939, "electronic_dielectric_constant": 2.025, "hse06_gap_between_levels_at_gamma_ev": 7.272, "failures": [], "structure_from_the_learned_potential": {"cubic_cell_side_angstrom": 11.499, "positions_angstrom": {"B": [[8.303, 1.91, 1.311], [9.201, 3.945, 5.194], [1.039, 2.05, 3.062], [7.143, 11.446, 0.054], [10.816, 9.802, 3.179], [4.932, 2.524, 3.945], [10.026, 9.964, 7.31], [4.375, 9.007, 3.736]], "O": [[11.113, 0.749, 0.823], [0.289, 10.085, 2.304], [5.586, 9.92, 9.074], [3.654, 10.385, 7.136], [10.203, 3.143, 4.764], [4.734, 2.524, 10.77], [0.148, 2.802, 2.352], [2.225, 8.277, 6.879], [9.646, 10.539, 3.418], [7.901, 6.022, 11.341], [1.737, 10.842, 0.312], [11.354, 1.165, 6.051], [7.5, 4.934, 2.22], [11.129, 10.673, 7.648], [3.36, 9.143, 4.642], [0.465, 3.641, 6.584], [6.005, 6.99, 5.32], [7.505, 2.277, 2.357], [1.604, 8.257, 11.343], [6.538, 1.273, 9.149], [6.076, 7.006, 1.584], [1.537, 5.887, 7.245], [1.528, 5.562, 11.211], [0.306, 3.123, 11.314], [9.532, 9.126, 8.259], [4.283, 1.557, 4.295], [9.467, 10.07, 6.078], [8.054, 0.782, 0.595], [7.998, 3.888, 4.547], [10.392, 5.227, 11.05], [5.638, 3.566, 3.568], [9.339, 4.804, 6.265], [5.662, 9.283, 4.138], [10.791, 8.714, 4.056], [11.299, 9.729, 10.27], [9.38, 2.69, 0.976], [5.168, 7.472, 7.746], [8.047, 3.172, 7.707], [5.61, 4.776, 0.396], [1.441, 10.539, 5.724], [6.751, 9.152, 6.682], [5.347, 3.007, 7.709], [3.708, 6.904, 0.372], [6.978, 5.567, 7.28], [3.962, 0.544, 9.333], [5.319, 8.91, 0.028], [2.72, 3.586, 7.844], [7.054, 8.151, 9.421], [4.43, 4.773, 9.428], [2.334, 9.985, 9.421], [1.578, 0.893, 2.549], [4.436, 5.231, 6.728], [9.719, 7.598, 10.323], [7.554, 10.232, 11.074], [6.791, 3.772, 9.814], [2.655, 7.044, 9.315], [0.237, 7.745, 8.586], [0.486, 4.374, 9.089], [1.799, 0.554, 7.853], [8.999, 5.473, 8.871], [1.284, 2.462, 4.338], [5.797, 0.246, 11.392], [8.09, 8.491, 4.525], [4.125, 8.583, 2.449]], "Si": [[1.371, 9.722, 10.7], [6.811, 5.703, 0.983], [8.365, 4.793, 7.56], [5.347, 4.002, 10.529], [0.699, 0.023, 6.784], [10.963, 2.353, 0.949], [7.232, 3.662, 3.157], [0.812, 11.396, 1.509], [6.15, 8.699, 8.122], [2.393, 6.912, 10.921], [0.097, 2.63, 5.424], [1.305, 4.37, 7.709], [5.221, 1.1, 10.141], [3.0, 11.116, 8.454], [4.773, 7.865, 1.139], [6.614, 8.499, 5.175], [1.688, 7.289, 8.02], [9.197, 6.076, 10.372], [4.212, 4.149, 7.921], [0.33, 4.603, 10.671], [6.732, 2.757, 8.534], [9.397, 9.415, 4.62], [6.394, 9.308, 10.404], [10.581, 8.571, 9.384], [5.644, 6.29, 6.739], [2.713, 9.575, 6.056]]}}, "structure_relaxed_by_dft": {"cubic_cell_side_angstrom": 11.53, "positions_angstrom": {"B": [[8.304, 1.901, 1.313], [9.234, 3.976, 5.234], [0.963, 2.057, 3.035], [7.124, 11.459, 0.048], [10.824, 9.844, 3.145], [4.907, 2.864, 4.365], [10.079, 9.972, 7.314], [4.374, 8.967, 3.751]], "O": [[11.123, 0.754, 0.754], [0.248, 10.137, 2.255], [5.585, 9.915, 9.09], [3.664, 10.37, 7.12], [10.218, 3.142, 4.824], [4.752, 2.529, 10.738], [0.026, 2.772, 2.345], [2.191, 8.282, 6.891], [9.658, 10.593, 3.423], [7.932, 6.026, 11.375], [1.737, 10.883, 0.28], [11.399, 1.141, 6.033], [7.519, 4.912, 2.211], [11.199, 10.666, 7.632], [3.349, 9.091, 4.649], [0.502, 3.602, 6.61], [6.055, 6.98, 5.336], [7.594, 2.278, 2.423], [1.653, 8.295, 11.346], [6.583, 1.267, 9.166], [6.097, 6.994, 1.573], [1.542, 5.876, 7.266], [1.533, 5.589, 11.215], [0.307, 3.151, 11.356], [9.579, 9.148, 8.276], [4.178, 2.206, 5.084], [9.513, 10.071, 6.081], [7.996, 0.764, 0.64], [8.033, 3.939, 4.575], [10.433, 5.254, 11.066], [5.679, 3.584, 3.593], [9.379, 4.842, 6.302], [5.648, 9.27, 4.181], [10.799, 8.745, 4.02], [11.35, 9.743, 10.28], [9.356, 2.673, 0.876], [5.175, 7.474, 7.75], [8.1, 3.189, 7.737], [5.638, 4.764, 0.379], [1.457, 10.546, 5.699], [6.78, 9.141, 6.704], [5.401, 3.019, 7.743], [3.728, 6.895, 0.352], [7.008, 5.578, 7.319], [3.994, 0.541, 9.289], [5.327, 8.907, 0.028], [2.75, 3.594, 7.889], [7.064, 8.145, 9.446], [4.487, 4.803, 9.422], [2.352, 10.021, 9.417], [1.535, 0.916, 2.503], [4.474, 5.22, 6.72], [9.741, 7.628, 10.358], [7.545, 10.243, 11.1], [6.84, 3.766, 9.845], [2.673, 7.058, 9.32], [0.235, 7.729, 8.629], [0.494, 4.365, 9.108], [1.824, 0.54, 7.825], [9.032, 5.504, 8.903], [1.237, 2.476, 4.302], [5.781, 0.227, 11.374], [8.104, 8.535, 4.514], [4.153, 8.552, 2.456]], "Si": [[1.395, 9.754, 10.698], [6.837, 5.689, 0.976], [8.404, 4.814, 7.596], [5.381, 4.01, 10.529], [0.72, 0.003, 6.764], [10.941, 2.357, 0.9], [7.272, 3.667, 3.191], [0.787, 11.44, 1.456], [6.162, 8.694, 8.143], [2.414, 6.929, 10.929], [0.096, 2.622, 5.436], [1.327, 4.354, 7.733], [5.236, 1.096, 10.122], [3.023, 11.134, 8.431], [4.79, 7.849, 1.132], [6.639, 8.5, 5.192], [1.682, 7.283, 8.037], [9.227, 6.099, 10.406], [4.248, 4.144, 7.924], [0.336, 4.62, 10.687], [6.786, 2.755, 8.559], [9.419, 9.452, 4.614], [6.396, 9.307, 10.426], [10.615, 8.582, 9.409], [5.676, 6.286, 6.756], [2.705, 9.559, 6.053]]}}, "run_times": ["melt and quench on the learned potential PET-MAD-S 1.6 (with VASP's single points, to correct its pressure) (103 atoms): 7,369 s on 4 vCPUs (AMD EPYC).", "r²SCAN+rVV10 relaxation in VASP, 6 runs (98 to 103 atoms): 194 to 592 s each on 16 vCPUs (AMD EPYC, Intel Xeon).", "r²SCAN response to a field in VASP, 4 runs (98 to 103 atoms): 655 to 1,531 s each on 16 vCPUs (AMD EPYC, Intel Xeon).", "r²SCAN response to a field in VASP (again, by damped steps, as the Born charges had missed their sum rule), 2 runs (98 to 103 atoms): 1,503 to 2,003 s each on 16 vCPUs (AMD EPYC, Intel Xeon).", "r²SCAN+rVV10 force constants in VASP, 4 runs (98 to 103 atoms): 421 to 739 s each on 16 vCPUs (AMD EPYC, Intel Xeon).", "r²SCAN+rVV10 elastic constants in VASP, 6 runs (98 to 103 atoms): 562 to 1,104 s each on 16 vCPUs (AMD EPYC, Intel Xeon).", "HSE06 levels in VASP, 4 runs (98 to 103 atoms): 85 to 225 s each on 16 vCPUs (AMD EPYC).", "r²SCAN optical spectrum in VASP, 4 runs (98 to 103 atoms): 430 to 717 s each on 16 vCPUs (AMD EPYC, Intel Xeon).", "melt and quench on the learned potential PET-MAD-S 1.6, 5 runs (98 to 103 atoms): 2,999 to 7,199 s each on 4 vCPUs (AMD EPYC, Intel Xeon)."]}